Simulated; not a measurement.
{"formula": "LiAsF6·3H2O", "space_group": "P6_3mc", "property": "electronic permittivity and Born charges", "method": {"name": "HSE06 perturbation theory, with the ions held, on the structure from r²SCAN+rVV10", "program": "dft", "known_error": "In our tests of HSE06 on 19 crystals without moments, the electronic permittivity was typically 2% from the measured one, and at worst 35% too low, but no tested crystal was molecular or hydrogen-bonded."}, "notes": ["The indices and the reflectance, at normal incidence, hold well below the gap and above the vibrations, and the polarisability is by Clausius and Mossotti's relation. A single permittivity is a mean over directions, and the single index and the reflectance follow from the mean electronic permittivity. The principal indices are listed lowest first, and the birefringence is their spread.", "Tensors have x along a and y in the plane of a and b, and a Born tensor is that of the atom at its site's listed position, with a row for each direction of the field. An element's sites are numbered in the structure's order.", "The structure's stability wasn't tested in HSE06.", "The remaining notes are on the crystal's structure and ground state.", "The gap in r²SCAN+rVV10 is typically 20 to 30% too narrow, by our tests."], "values": {"electronic_permittivity": 1.97, "refractive_index": 1.4, "principal_refractive_indices": [1.387, 1.413, 1.413], "birefringence": 0.026, "reflectance_below_the_gap": 0.028, "electronic_polarisability_Å3_per_formula_unit": 9.15, "electronic_permittivity_tensor": [[2.0, 0, 0], [0, 2.0, 0], [0, 0, 1.92]], "born_charges_e": [{"site": "Li", "mean": 1.08, "tensor": [[1.07, 0, 0], [0, 1.07, 0], [0, 0, 1.09]]}, {"site": "H", "mean": 0.46, "tensor": [[0.53, 0.02, 0], [-0.02, 0.42, -0.05], [0, -0.07, 0.45]]}, {"site": "As", "mean": 3.94, "tensor": [[3.98, 0, 0], [0, 3.98, 0], [0, 0, 3.86]]}, {"site": "O", "mean": -0.85, "tensor": [[-0.81, -0.03, 0.01], [-0.03, -0.84, -0.01], [0.04, -0.02, -0.91]]}, {"site": "F1", "mean": -0.87, "tensor": [[-1.03, 0.2, -0.26], [0.2, -0.79, 0.15], [-0.25, 0.15, -0.8]]}, {"site": "F2", "mean": -0.88, "tensor": [[-0.96, 0.1, -0.26], [0.1, -0.84, 0.15], [-0.28, 0.16, -0.84]]}]}, "structure": {"cell": {"a": 8.269, "c": 5.285}, "sites": [["Li", "2a", 0, 0, -0.0043], ["H", "12d", 0.0597, 0.3049, 0.2399], ["As", "2b", "1/3", "2/3", 0.8844], ["O", "6c", 0.1115, 0.8885, 0.2461], ["F", "6c", 0.2338, 0.7662, 0.6971], ["F", "6c", 0.4328, 0.5672, 0.076]], "relaxed_in": "r²SCAN+rVV10", "starting_structure": "a calculated one from the Materials Project"}, "ground_state": {"method": "r²SCAN+rVV10", "program": "dft", "energy_above_hull_meV_per_atom": 0, "magnetic_order": "none"}, "run_times": {"this_property": ["HSE06 single point (34 atoms, 12 k-points): 17 s on 16 vCPUs (AMD EPYC).", "HSE06 DFPT permittivity and Born charges with their ground state (34 atoms, 12 k-points, further k-points of its own for the field's response): 56 s on 16 vCPUs (AMD EPYC).", "Together these used 19 vCPU-minutes."]}}